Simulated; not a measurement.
{"formula": "BiRhS", "space_group": "P2_13", "property": "point defect", "of": {"defect": "interstitial H"}, "method": {"name": "HSE06 supercell at one k-point, with the atoms held where r²SCAN left them after a search in PBEsol, and corrected for its size", "program": "VASP 6.6.1, with our DFT code for the band gap and the permittivities, our DFT code for the step to the valence-band top, and pydefect 0.10.1 for the correction", "known_error": "Hydrogen's levels were 0.09 eV from measured ones on average in eight semiconductors. Any check of this hybrid's levels against measurement, here or in the notes, used r²SCAN's step from the supercell's highest filled level to the valence-band top. None was repeated with the hybrid's own step, which is used here. That step is calculated in our DFT code, and is taken to be the same in VASP."}, "notes": ["Charges from +1 to −1 were calculated, in a supercell of 48 atoms whose images lie 10.7 Å apart. There, at one mean-value k-point, away from Γ, VASP relaxed twelve defect structures with PBEsol, and then, with r²SCAN, the best at each charge that the defect held. A relaxation stops, often at its first step in the second functional, once it is predicted to gain under 4 meV more in the first or 8 meV in the second, and that gain is counted. One that runs out of steps may have up to 50 meV left. The size correction (after Kumagai and Oba) uses a static permittivity of 32.", "This method can miss carriers that trap themselves on low-spin Co in its oxides, so it may miss one on Rh here, and a shallow level may in truth be deep.", "Only its likeliest places were calculated, so a lower one may have been missed. Only the nearest neighbours are listed, so longer bonds may be left out.", "A shallow level's depth isn't the hybrid's own, since the model takes its mass and permittivity from the study in r²SCAN.", "The remaining notes are on the crystal's structure and ground state.", "Without spin–orbit coupling, the gap in r²SCAN of a compound of Pb, Bi or Po can be far wider than the real one, as it is in PbTe and Bi₂Te₃.", "With spin–orbit coupling a gap in r²SCAN is usually too narrow, so it needn't be nearer the real one than the gap without."], "caution": "Some of these results are doubtful; see the notes after them.", "values": {"host_band_gap_eV": 0.94, "stable_charges": null, "transition_levels": [{"charges": "+1/0", "above_valence_band_eV": 0.94, "below_conduction_band_eV": 0.0, "kind": "shallow donor"}]}, "structure": {"cell": {"a": 6.183}, "sites": [["Bi", "4a", 0.3723, 0.3723, 0.3723], ["Rh", "4a", 0.0205, 0.0205, 0.0205], ["S", "4a", 0.6185, 0.6185, 0.6185]], "relaxed_in": "r²SCAN", "starting_structure": "a calculated one from the Materials Project"}, "ground_state": {"method": "r²SCAN", "program": "our DFT code", "energy_above_hull_meV_per_atom": 0, "magnetic_order": "none"}, "notes_on_the_results": {"notes": ["VASP then ran HSE06 on two of the defect's structures and on the perfect cell, with the atoms held. Those are the states that were stable in r²SCAN or might become so, and the hybrid hasn't tested any other charge. The valence-band top is the perfect cell's highest level, moved by HSE06's own step from its k-point to the true top, and the gap of 0.9 eV is HSE06's by our DFT code. These values leave out spin–orbit coupling, which narrows the ground state's gap by 0.14 eV. The step from the perfect cell's highest filled level to the valence-band top is 0.35 eV, by two HSE06 runs in our DFT code on r²SCAN's structures: the perfect supercell at its one k-point, and the crystal's own cell on a k-mesh. Having only one k-point shifts that level, usually downwards through the exact exchange, and counting the step from it cancels that error.", "The level (+1/0) is shallow: no deeper state of its electron was found, and a hydrogen-like model with a calculated band mass of 0.66 free-electron masses binds it by under 0.01 eV.", "Counting from the valence-band top, the study from r²SCAN's energies, in the same gap, has (+1/0) shallow, under 0.01 eV from the conduction-band bottom by a hydrogen-like model.", "At a charge of +1, it has 1 Rh at 1.59 Å.", "In HSE06 some of the charge is in a band at a charge of 0, so that state is left out.", "These further numbers aren't settled. A state at a charge of 0 isn't counted, since some of the charge is in a band. If it is counted, then by HSE06's own states, at +1 and 0, (+1/0) lies 0.19 eV below the conduction-band bottom. The energy of so spread an electron depends on the cell. At its one k-point, the perfect crystal's lowest empty level lies 0.05 eV above the conduction-band bottom, and the electron gains up to 0.14 eV by exchange with itself.", "This study doesn't settle the stable charges, so no value is given for them."]}, "run_times": {"this_property": ["Our DFT code, HSE06 single point with band energies (12 atoms, 54 k-points, bands at 4 k-points): 71 s on 16 vCPUs (AMD EPYC).", "Our DFT code, HSE06 single point (12 atoms, 54 k-points): 29 s on 16 vCPUs (AMD EPYC).", "Our DFT code, r²SCAN single point with band energies (12 atoms, 5×5×5 k-mesh, bands at 4 k-points): 12 s on 4 vCPUs (AMD EPYC).", "Our DFT code, r²SCAN DFPT Γ-point phonons, permittivity and Born charges with their ground state (12 atoms, 5×5×5 k-mesh, further k-points of its own for the field's response): 50 s on 16 vCPUs (AMD EPYC).", "pydefect, finite-size charge corrections, 13 runs: 2 to 3 s each on 4 vCPUs, summing to 27 s.", "Our DFT code, HSE06 single point of the perfect supercell for the step to the valence-band top (48 atoms, 1 k-point): 71 s on 16 vCPUs (Intel Xeon).", "Our DFT code, HSE06 single point with band edges for the step to the valence-band top (12 atoms, 64 k-points): 2.8 min on 16 vCPUs (Intel Xeon).", "Its runs, timed or not, include those on the perfect crystal, and the semilocal search for the defect's structures."]}}